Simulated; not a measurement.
{"formula": "HfMnAs", "space_group": "P2_1/m", "property": "electric field gradients and quadrupole couplings", "method": {"name": "r²SCAN", "program": "dft", "known_error": "In our tests on 74 crystals, none a known magnet or with a U, 83 quadrupole couplings lay typically 10% from the measured ones, but small ones can be far off, and in four salts with nearly degenerate d orbitals Fe's Mössbauer splittings were mostly 1.6 to 3 times too large."}, "notes": ["The gradients are for atoms at rest. Vzz is the tensor's principal value of largest size. A coupling is the size of eQVzz/h, for the isotope's tabulated quadrupole moment Q (Stone, IAEA, INDC(NDS)-0833, 2021). A site's number counts its element's sites in the structure's order.", "Spin–orbit coupling is left out, which can move the gradients at and beside Hf. In our tests it moved some heavy elements' by next to nothing, and Bi's in Bi₂Se₃ by over half.", "The gradients are those of the magnetic state, whose order, uneven filling of the orbitals or slight distortion can give a site a gradient or an asymmetry that the structure's symmetry forbids. Where it makes a site's atoms differ, the largest is given. An NQR line leaves out the hyperfine field of that order, which would split it.", "The remaining notes are on the crystal's structure and ground state.", "r²SCAN can give a metal moments that are too large, or that the real one lacks, and can choose the wrong order.", "r²SCAN's large moments on Mn made several metals' volumes over 5% too large in our tests."], "caution": "The crystal's structure or ground state is in some doubt; see the notes after the results.", "structure": {"cell": {"a": 6.714, "b": 3.676, "c": 11.649, "beta": 89.65}, "sites": [["Hf", "2e", 0.0399, 0.25, 0.2824], ["Hf", "2e", 0.5392, 0.25, 0.3831], ["Hf", "2e", 0.6534, 0.25, 0.0864], ["Mn", "2e", 0.0042, 0.25, 0.9146], ["Mn", "2e", 0.1338, 0.25, 0.5419], ["Mn", "2e", 0.6321, 0.25, 0.7959], ["As", "2e", 0.2465, 0.25, 0.0783], ["As", "2e", 0.2573, 0.25, 0.7482], ["As", "2e", 0.7574, 0.25, 0.5874]], "relaxed_in": "r²SCAN", "starting_structure": "a calculated one from the Open Quantum Materials Database"}, "values": {"sites": {"Hf1": {"Vzz_1e21_V_per_m2": -8.49, "asymmetry": 0.79, "isotope": "177Hf", "quadrupole_coupling_size_MHz": 692, "highest_NQR_line_MHz": 138}, "Hf2": {"Vzz_1e21_V_per_m2": -4.98, "asymmetry": 0.73, "isotope": "177Hf", "quadrupole_coupling_size_MHz": 406, "highest_NQR_line_MHz": 82.0}, "Hf3": {"Vzz_1e21_V_per_m2": -12.3, "asymmetry": 0.58, "isotope": "177Hf", "quadrupole_coupling_size_MHz": 1002, "highest_NQR_line_MHz": 207}, "Mn1": {"Vzz_1e21_V_per_m2": 2.41, "asymmetry": 0.77, "isotope": "55Mn", "quadrupole_coupling_size_MHz": 19.2, "highest_NQR_line_MHz": 5.28}, "Mn2": {"Vzz_1e21_V_per_m2": 2.05, "asymmetry": 0.65, "isotope": "55Mn", "quadrupole_coupling_size_MHz": 16.4, "highest_NQR_line_MHz": 4.59}, "Mn3": {"Vzz_1e21_V_per_m2": -1.79, "asymmetry": 0.72, "isotope": "55Mn", "quadrupole_coupling_size_MHz": 14.3, "highest_NQR_line_MHz": 3.96}, "As1": {"Vzz_1e21_V_per_m2": 3.1, "asymmetry": 0.49, "Vzz_axis": "towards a neighbouring Mn", "isotope": "75As", "quadrupole_coupling_size_MHz": 23.3, "highest_NQR_line_MHz": 12.1}, "As2": {"Vzz_1e21_V_per_m2": -5.01, "asymmetry": 0.16, "Vzz_axis": "along b", "isotope": "75As", "quadrupole_coupling_size_MHz": 37.7, "highest_NQR_line_MHz": 18.9}, "As3": {"Vzz_1e21_V_per_m2": -4.53, "asymmetry": 0.78, "Vzz_axis": "along b", "isotope": "75As", "quadrupole_coupling_size_MHz": 34.1, "highest_NQR_line_MHz": 18.7}}}, "ground_state": {"method": "r²SCAN", "program": "dft", "energy_above_hull_meV_per_atom": 13, "magnetic_order": "ferrimagnetic"}, "notes_on_the_results": {"notes": ["By Löwdin's projections, As1's p orbital along the axis of Vzz holds 1.30 electrons, and the two across it 1.32 each on average; As2's p orbital along the axis of Vzz holds 1.30 electrons, and the two across it 1.28 each on average; As3's p orbital along the axis of Vzz holds 1.32 electrons, and the two across it 1.29 each on average. These counts move charge from anions to cations, so they compare only between sites with like neighbours, and to about 0.03 electron. In our tests an imbalance of under 0.2 electron followed the gradient poorly.", "At Hf1, Hf2, Hf3, Mn1, Mn2 and Mn3, a coarser mesh of k-points may change the gradient by up to a quarter, or by 0.04 × 10²¹ V/m² where it is small.", "The remaining notes are on the crystal's structure and ground state.", "Another structure of this formula, one built by analogy with a form of HfFeAs, in space group Pnma, lies 8 meV per atom below the crystal."]}, "run_times": {"this_property": ["r²SCAN single point with electric field gradients, 2 runs (18 atoms, spin-polarised): 3.0 min (300 k-points) and 7.8 min (672 k-points) on 16 vCPUs (Intel Xeon).", "r²SCAN single point (18 atoms, 300 k-points, spin-polarised): 1.7 min on 16 vCPUs (AMD EPYC).", "Together these used 3.3 vCPU-hours."]}}